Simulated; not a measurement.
{"formula": "NaLiUI6", "space_group": "P-31c", "property": "magnetic ground state among collinear orders", "method": {"name": "r²SCAN+U (U = 1 eV on uranium)", "program": "dft", "known_error": "On oxides and halides of Ce and uranium we have tested it on only two measured magnets, which are too few to give its error."}, "notes": ["The moments are spins alone, and a site's is that within a sphere whose radius is about 0.4 of its atom's shortest bond.", "The values with spin–orbit coupling rest on a further run, with no atom moved and the spins started along c. All the others leave it out. A small change in an actinide's spin doesn't show that the coupling matters little.", "The moments on uranium are the spins alone, without the orbital moment, which opposes the spin and is usually as large or larger. The real moments on uranium, and their order, may be quite different, or they may vanish.", "In our tests on UO₂, CeO₂ and CeF₃, the gap in r²SCAN+U was about 1 to 3 eV too narrow (against the measured gaps in Chen and Kaltsoyannis, J. Phys. Chem. C 126, 11426, 2022; Lukens et al., Chemical Science, 2023; and Itoh et al., Journal of Luminescence, 2009).", "With spin–orbit coupling a gap in r²SCAN+U is usually too narrow, so it needn't be nearer the real one than the gap without.", "The nearest spins form triangles, whose three spins can't all be opposed. So a non-collinear order, which this search leaves out, may be lower."], "caution": "Some of these results are doubtful; see the notes after them.", "values": {"magnetic_order": "antiferromagnetic", "kind_of_order_is_decided_in_this_method": false, "net_moment_μB_per_formula_unit": 0.0, "site_moments_μB": {"U": [2.09, -2.09], "I": [0.03, -0.03]}, "with_spin_orbit": {"sizes_of_spin_moments_μB": {"U": 1.98}}, "without_it_on_the_same_k_points": {"sizes_of_spin_moments_μB": {"U": 2.09}}, "list_of_orders": [{"order": "the ground state's order (spins opposed in 2/3 of the U–U pairs at 7.60 Å and 1/3 at 8.43 Å)", "energy_meV_per_magnetic_atom": -0.5}, {"order": "spins opposed in 2/3 of the U–U pairs at 7.60 Å and 2/3 at 8.43 Å", "energy_meV_per_magnetic_atom": -0.5}, {"order": "spins opposed in 2/3 of the U–U pairs at 7.60 Å and half at 8.43 Å", "energy_meV_per_magnetic_atom": -0.4}, {"order": "parallel spins", "energy_meV_per_magnetic_atom": 0}]}, "structure": {"cell": {"a": 7.597, "c": 14.406}, "sites": [["Na", "2b", 0, 0, 0], ["Li", "2c", "1/3", "2/3", 0.25], ["U", "2d", "2/3", "1/3", 0.25], ["I", "12i", 0.0001, 0.3503, 0.6286]], "relaxed_in": "r²SCAN+U (U = 1 eV on uranium)", "starting_structure": "a calculated one from the Alexandria database"}, "ground_state": {"method": "r²SCAN+U", "program": "dft", "energy_above_hull_meV_per_atom": 19}, "notes_on_the_results": {"notes": ["By their coarse meshes of k-points, the list's energies can be several meV off.", "The magnetic order is undecided, since the lowest states are too close to rank with confidence. One of them has a net moment of 2.0 μB per formula unit, and the values are for another. Spins are opposed in 2/3 of the U–U pairs at 7.60 Å and in 1/3 at 8.43 Å. The spins form (100) layers 2.2 to 4.4 Å apart, two up and two down. With its spins parallel, the net moment is 2.00 μB per formula unit, which counts the spin outside the spheres too. The spins lie 7.6 Å or more apart and hardly couple, so they would be paramagnetic at all but the lowest temperatures.", "This is the lowest state found from seven collinear starts. The list's distances and energies, per U, are from rougher runs with fewer k-points, on the structure relaxed from parallel spins. With the full k-points, and relaxed only where that promised a gain, this state lies 0.4 meV per U below parallel spins. Relaxing this order promised next to no gain, so its structure is the one to which the parallel start relaxed. The gap depends on the order: in r²SCAN+U and on the same k-points, another state, with a net moment of 2.0 μB per formula unit, has a gap that is 0.07 eV narrower. In the rougher runs, an opposed order at +0.1 meV per U has a gap in r²SCAN+U that is 0.14 eV wider than parallel spins'. The list leaves out further states, from 0.0 up.", "The electrons with a U may settle in several states, and this is the lowest that a search found in this cell.", "The ground state's band edges weren't searched for again with spin–orbit coupling, so its gap with that may be too wide."]}}